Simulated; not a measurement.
{"formula": "InSbI4", "space_group": "C2/m", "property": "refractive index and optical absorption", "method": {"name": "r²SCAN+rVV10 by independent particles, moved to HSE06's gap, without excitons, local fields, phonons or spin–orbit coupling", "program": "dft", "known_error": "In our tests on 54 crystals with direct gaps over 1.2 eV, it missed the refractive index measured below the gap by 3% on average, while Abbe numbers were about a quarter too high, and absorption near the edge was often only half the measured."}, "notes": ["Local fields would lower the index and the absorption most for light polarised perpendicular to its layers. In our tests on four layered semiconductors, that index less the one within the layers was 0.2 to 0.6 too high, so a large birefringence may be half the real one, and a small one many times too small or of the wrong sign. If p, d or f levels of Sb and I form a band edge, spin–orbit coupling mixes them, which can brighten a weak or forbidden transition, though not one that parity forbids, and can shrink the spread between polarisations.", "The onsets share the error of HSE06's gap. In our tests on 31 oxides and halides of Zn, Cd, Ga, In, Ge, Sn or Sb, HSE06's gap was nearly always narrower than the measured one, by 0.55 eV on average.", "Coordinates of k are in the reciprocal axes of the conventional cell.", "The remaining notes are on the crystal's structure and ground state.", "With spin–orbit coupling a gap in r²SCAN+rVV10 is usually too narrow, so it needn't be nearer the real one than the gap without."], "caution": "Some of these results are doubtful; see the notes after them.", "values": {"refractive_index_at_long_wavelengths": 2.71, "electronic_permittivity": 7.34, "refractive_index_at_589_nm": 3.07, "refractive_index_at_589_nm_by_polarisation": {"at 29° from a": 2.94, "at 42° from c": 3.03, "along b": 3.25}, "birefringence_at_long_wavelengths": 0.063, "birefringence_at_589_nm": 0.314, "abbe_number": null, "onset_of_direct_absorption_at_1_per_μm_eV": 1.57, "onset_above_band_gap_eV": 0.32, "onset_of_direct_absorption_at_10_per_μm_eV": 2.72, "direct_absorption_at_589_nm_per_μm": 5.3, "efficiency_of_an_ideal_solar_cell_0.5_μm_thick_by_direct_absorption_percent": 22.8}, "structure": {"cell": {"a": 13.876, "b": 4.371, "c": 8.478, "beta": 103.48}, "sites": [["In", "2a", 0, 0, 0], ["Sb", "2d", 0, 0.5, 0.5], ["I", "4i", 0.1297, 0, 0.403], ["I", "4i", 0.3607, 0, 0.169]], "relaxed_in": "r²SCAN+rVV10", "starting_structure": "a calculated one from the Alexandria database"}, "ground_state": {"method": "r²SCAN+rVV10", "program": "dft", "energy_above_hull_meV_per_atom": 130, "magnetic_order": "none"}, "notes_on_the_results": {"notes": ["Every transition is moved up by 0.38 eV, which makes the least direct gap 1.51 eV, as in HSE06. The band gap in HSE06 is 1.25 eV, and without phonons nothing is absorbed between the two.", "The transition across r²SCAN+rVV10's least direct gap, at a point near k = (0.25, 0, −0.4), is weak: its Kane energy 2|p|²/m is 0.17 eV, as a mean over polarisations. The first transition at that point whose mean Kane energy is 1 eV or more lies 2.46 eV higher.", "Some polarisation reaches 1 per μm at 1.52 eV, and at 1.79 eV all of them do, a spread of 0.27 eV. The first polarisation lies at 5° from c and the last along b, 90° apart.", "Up to 9 eV, the mean ε₂, smoothed by 0.1 eV, has peaks of 1.4 at 2.1 eV and 12 at 4.0 eV.", "Light of 589 nm lies above the direct gap, so the index there is the real part of a complex one, which we haven't tested and which can change fast with the wavelength. The mean index rises by 0.3396 from 656 to 486 nm, for an Abbe number of 6.1, which doesn't count, since the crystal absorbs at or near those wavelengths.", "Sunlight (AM1.5G) offers 37.5 mA/cm² above the band gap of 1.25 eV, of which a film 500 nm thick on a mirror, with no reflection at its front, absorbs 26.2 by direct transitions. With only the radiative loss of a perfect absorber with that gap, a film's efficiency would be 22.8%.", "Spin–orbit coupling, which is left out, narrows the least direct gap by 0.18 eV, and may move the onsets by as much. The absorption at 589 nm could then be much stronger.", "The remaining notes are on the crystal's structure and ground state.", "At its size, the gap in r²SCAN+rVV10 is typically 20 to 40% too narrow, by our tests, and can be under half the real one."]}, "run_times": {"this_property": ["HSE06 single point with band energies (6 atoms, 72 k-points, bands at 4 k-points): 28 s on 16 vCPUs (Intel Xeon).", "r²SCAN+rVV10 single point with independent-particle optics (6 atoms, 144 k-points, 72-point k-mesh for the optics, 90 bands, k·p interpolation between the k-points): 22 s on 4 vCPUs (AMD EPYC).", "r²SCAN+rVV10 single point with independent-particle optics (6 atoms, 144 k-points, 1 k-point for the optics, 12 empty bands): 15 s on 4 vCPUs (AMD EPYC).", "Together these used 9.9 vCPU-minutes."]}}